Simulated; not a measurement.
{"step": "MoO2(acac)2* → MoO2(acac)* + acac*", "covered_by": "Al*, 25 in the cell, or 14.3 a nm²", "abbreviations": {"acac": "acetylacetonate, C5H7O2"}, "face": "Mo(110)", "about": "Part of a network of reactions for the thermal atomic layer deposition of Mo on itself. The slab was cut from the crystal at rev-vdW-DF2's lattice (a = 3.149 Å), and is 6.7 Å thick, with its lowest 50% of atoms held. In rev-vdW-DF2's tests of this slab with Cl, CO and an adatom, a finer k-mesh than the energies' moved an energy of adsorption by up to 0.03 eV (1.5%), a wider cell (where the site was the same) by 0.02 eV (0.8%), and more held layers by 0.02 eV (0.9%), where the percentages are of those energies' mean size. ", "method": "Plane-wave PAW DFT in our DFT code. rev-vdW-DF2 made the structures and vibrations, from starts that learned potentials proposed, and r²SCAN+rVV10, optB88-vdW and RPBE are single points on those structures. optB88-vdW is close kin to rev-vdW-DF2, so their agreement shows little. RPBE has no dispersion, so it binds large fragments too weakly, to the slab and to each other. A star marks what is adsorbed. Energies are electronic, with no zero-point energy unless they say so. PET-MAD ran with D3 dispersion. The slab is Mo100, with its lowest 50 atoms held, in a cell of 1.75 nm² by 30 Å, with a dipole correction. Its k-mesh is 2×2 shifted for structures and 3×3 for energies, which are extrapolated from a Gaussian smearing of 0.2 eV. Each energy had a search for lower electronic states. rev-vdW-DF2's also tested for a magnet, and the other methods have spin only where it found one. In a bond or a structure the slab's atoms are marked (s) and the layer's (l), and z is from the slab's highest atom under the layer alone. Atoms count as bonded within 1.22 times the sum of their covalent radii plus 0.1 Å, and hollows of different stacking aren't told apart. Wavenumbers are with the slab held still, so by the reduced mass the stretch of a bond to one of its atoms is too low, by up to about half where that atom is much the lighter. The layer is held still too, so the stretch of a heavy atom's bond to one of its light atoms can be several times too low. The layer serves as the surface. Its atoms stay near their places in the lowest arrangement found in which all touch the slab, and none of the slab's moves by over about 1.8 Å. Each energy is taken against that layer alone. Whatever the equation names is added to the whole layer. Whether such a layer would form, or last at a process's temperature, isn't tested here. Each reactant and product is at its lowest found, in a cell of its own with the whole layer.", "the_layer_alone_in_rev-vdW-DF2": {"copies_by_their_bonds": {"Al to 3 Mo": 25}, "contacts_of_bonding_length_between_copies": {"Al–Al": 75}}, "search": "The learned potential PET-MAD began 64 scans, and refined the lowest. DFT tried 3 of its lowest paths, and a lower one may exist. Moves between sites are taken to be faster than the step.", "known_errors": ["Against 15 barriers of small molecules on Ru, Rh, Ir and NiAl, derived from measurements (three are those of functionals that match molecular beams, one of them RPBE), the mean absolute error was 0.41 eV (46% of the mean size) in rev-vdW-DF2, 0.50 (55%) in r²SCAN+rVV10, 0.35 (39%) in optB88-vdW and 0.16 (18%) in RPBE. On average rev-vdW-DF2 put the 7 from the gas 0.56 eV (77%) too low, the 5 splittings on the surface 0.29 eV (31%) too low and the 3 recombinations 0.28 eV (22%) too high. In rev-vdW-DF2, 29 differences between them of over 0.2 eV (0.87 on average) were 58% off, and 86% had the right sign. So rev-vdW-DF2 missed our pass mark (0.2 eV and 25%, with differences under 50% off and 85% right in sign). RPBE met it. Trends between faces are barely tested. No measured case had a halogen, a precursor or a large ligand, or was on Mo or a silicide.", "In all 26 whole reactions that were checked against tabulated enthalpies (of metal halides, carbonyls and RuO₄), all four methods put the way from the gaseous precursor to the film too far uphill, by a mean 1.6 to 1.9 eV a molecule (47% to 57% of the mean size). Their spread doesn't show this error, and how it's shared among the steps is unknown.", "That check is of clean faces. Among spectators only two values were checked, water's binding among O on Ru and CO's barrier to burning among O on Rh (with 0.44 of a layer, against the measured 0.5), and the mean absolute error was 0.18 eV (20% of the mean size) in rev-vdW-DF2, 0.33 (37%) in r²SCAN+rVV10, 0.18 (21%) in optB88-vdW and 0.27 (30%) in RPBE. These are too few for a pass.", "A lower arrangement may exist. A fragment that is no step's reactant has seldom had such a start.", "Of 161 random states and tops on covered faces, a search twice as long from another seed found one lower by over 0.1 eV for 29 (18%), by 1.12 eV at most, and only a higher one for 25. It found one for 1 of the 2 that had none.", "In 14 random cases with no spin in the narrower cells, VASP's r²SCAN+rVV10 gave the saddles' heights over their two ends within 0.008 eV of this program's on average (1.0% of their mean size), and 0.04 eV at worst."], "outcome": "On the lowest proposed path DFT couldn't converge this step's saddle, so the barrier is only an estimate, which may be too high or too low. The top is no stationary point: DFT relaxed it with its reacting coordinates held where PET-MAD's path was highest, and with springs on any other bond within the adsorbate that was about to part. Its distances from the slab were held too, as a first relaxation slid away from that point or was otherwise unsound. ", "top_above_the_free_molecule_eV": {"clean": {"rev-vdW-DF2": -5.96, "r²SCAN+rVV10": -6.57, "optB88-vdW": -5.92, "RPBE": -2.52}}, "in_rev-vdW-DF2": {"apart": {"MoO2(acac)2*": "Mo to 2 Al; C to 1 Al (×2); O to 2 Al (×3); O to 1 Al"}, "at_the_top": {"bonds_to_the_slab_Å": {"Mo1–Al(l)": [2.83, 2.83, 3.19], "C6–Al(l)": [2.05], "O7–Al(l)": [1.86, 1.88], "C8–Al(l)": [2.07], "O30–Al(l)": [1.87, 1.9], "O31–Al(l)": [1.9, 1.91, 1.97]}, "own_bonds_Å": {"C2–C6": 1.51, "C6–O7": 1.53, "C6–C8": 1.52, "C8–C10": 1.49, "C10–C11": 1.51, "C10–O15": 1.23, "Mo1–C20": 2.12, "C16–C20": 1.5, "Mo1–O21": 1.87, "C20–O21": 1.43, "C20–C22": 1.47, "C22–C24": 1.36, "C24–C25": 1.49, "Mo1–O29": 1.97, "C24–O29": 1.34, "Mo1–O30": 1.98, "Mo1–O31": 2.26}, "bader_charge_e": -4.88, "bader_charges_e": {"Mo1": 1.69, "C2": 0.02, "C6": -0.24, "O7": -1.43, "C8": -0.6, "C10": 0.94, "C11": -0.02, "O15": -1.13, "C16": 0.03, "C20": 0.27, "O21": -0.91, "C22": -0.03, "C24": 0.55, "C25": 0.04, "O29": -1.04, "O30": -1.5, "O31": -1.72}, "work_function_eV": {"the_layer_alone": 4.58, "with_it": 4.27}, "moment_of_the_cell_μB": 1.04}}, "notes": ["Past the top further bonds part, to give MoO(acac)* + acac* + O*, so the path doesn't end at the equation's products."], "doubts": ["Some of these results are doubtful; see the notes after them."], "notes_on_the_results": {"doubts": ["In rev-vdW-DF2 1 of 4 starts of MoO2(acac)2* on the clean face didn't stay as they were. The lowest of those became MoO(acac)2* + O*, 0.04 eV below the given state, which may be short-lived."]}, "run_times": ["a search for a fragment's layers with the learned potential PET-MAD (129 atoms): 884 s on 16 vCPUs (AMD EPYC).", "anneals by molecular dynamics, and relaxations with a learned potential, and not DFT (125 atoms): 42 s on one shared H100.", "relaxations with a learned potential, and not DFT (125 atoms): 1 s on one shared H100.", "rev-vdW-DF2 relaxation of a slab in our DFT code (125 atoms): 83 s on 16 vCPUs (AMD EPYC).", "rev-vdW-DF2 single point on a slab in our DFT code, with a search for lower electronic states, 2 runs (125 atoms): 73 to 883 s each on 16 vCPUs (AMD EPYC, Intel Xeon).", "a search for a fragment's poses with the learned potential PET-MAD (156 atoms): 4,130 s on 16 vCPUs (Intel Xeon).", "a search for a step's saddles with the learned potential PET-MAD (156 atoms): 7,595 s on 16 vCPUs (AMD EPYC).", "a run of our DFT code that needed more memory, 2 runs (125 to 156 atoms): 418 to 2,765 s each on 16 vCPUs (Intel Xeon).", "rev-vdW-DF2 search for a saddle and its ends in our DFT code, with the learned potential PET-MAD choosing the steps (156 atoms): 13,116 s on 32 vCPUs (AMD EPYC).", "rev-vdW-DF2 single point on a slab in our DFT code, with a search for lower electronic states, 2 runs (125 to 156 atoms): 373 to 383 s each on 32 vCPUs (AMD EPYC).", "r²SCAN+rVV10 single point on a slab in our DFT code, with a search for lower electronic states (125 atoms): 410 s on 16 vCPUs (AMD EPYC).", "optB88-vdW single point on a slab in our DFT code, with a search for lower electronic states (125 atoms): 104 s on 16 vCPUs (AMD EPYC).", "RPBE single point on a slab in our DFT code, with a search for lower electronic states (125 atoms): 164 s on 16 vCPUs (Intel Xeon).", "rev-vdW-DF2 relaxation of a held top in our DFT code, with the learned potential PET-MAD choosing the steps (156 atoms): 599 s on 16 vCPUs (Intel Xeon).", "r²SCAN+rVV10 single point on a slab in our DFT code, with a search for lower electronic states (156 atoms): 515 s on 32 vCPUs (Intel Xeon).", "optB88-vdW single point on a slab in our DFT code, with a search for lower electronic states (156 atoms): 358 s on 32 vCPUs (AMD EPYC).", "RPBE single point on a slab in our DFT code, with a search for lower electronic states (156 atoms): 262 s on 32 vCPUs (AMD EPYC).", "rev-vdW-DF2 force constants of an adsorbate by finite differences in our DFT code, 6 runs (156 atoms): 2,571 to 7,472 s each on 16 vCPUs (AMD EPYC, Intel Xeon)."]}